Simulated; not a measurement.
{"formula": "Sc4Ru5Ga", "space_group": "P4/mmm", "property": "electric field gradients and quadrupole couplings", "method": {"name": "r²SCAN", "program": "dft", "known_error": "In our tests on 74 crystals, 83 quadrupole couplings of various elements lay typically 10% from the measured ones, and within 25% four times in five, though small ones can be far off."}, "notes": ["The gradients are for atoms at rest. Vzz is the tensor's principal value of largest size. A coupling is the size of eQVzz/h, for the isotope's tabulated quadrupole moment Q (Stone, IAEA, INDC(NDS)-0833, 2021). A site's number counts its element's sites in the structure's order."], "caution": "Some of these results are doubtful; see the notes after them.", "structure": {"cell": {"a": 3.174, "c": 15.623}, "sites": [["Sc", "2g", 0, 0, 0.1026], ["Sc", "2g", 0, 0, 0.3079], ["Ru", "1c", 0.5, 0.5, 0], ["Ru", "2h", 0.5, 0.5, 0.2053], ["Ru", "2h", 0.5, 0.5, 0.4118], ["Ga", "1b", 0, 0, 0.5]], "relaxed_in": "r²SCAN", "starting_structure": "a calculated one from the Alexandria database"}, "values": {"sites": {"Sc1": {"Vzz_1e21_V_per_m2": null}, "Sc2": {"Vzz_1e21_V_per_m2": -0.17, "asymmetry": 0.0, "isotope": "45Sc", "quadrupole_coupling_size_MHz": 0.915, "highest_NQR_line_MHz": 0.196}, "Ru1": {"Vzz_1e21_V_per_m2": 0.71, "asymmetry": 0.0, "isotope": "101Ru", "quadrupole_coupling_size_MHz": 7.89, "highest_NQR_line_MHz": 2.37}, "Ru2": {"Vzz_1e21_V_per_m2": 0.43, "asymmetry": 0.0, "isotope": "101Ru", "quadrupole_coupling_size_MHz": 4.78, "highest_NQR_line_MHz": 1.43}, "Ru3": {"Vzz_1e21_V_per_m2": 0.21, "asymmetry": 0.0, "isotope": "101Ru", "quadrupole_coupling_size_MHz": 2.37, "highest_NQR_line_MHz": 0.712}, "Ga": {"Vzz_1e21_V_per_m2": -2.53, "asymmetry": 0.0, "Vzz_axis": "along c", "isotope": "69Ga", "quadrupole_coupling_size_MHz": 10.5, "highest_NQR_line_MHz": 5.23}}}, "ground_state": {"method": "r²SCAN", "program": "dft", "energy_above_hull_meV_per_atom": 31, "magnetic_order": "none"}, "notes_on_the_results": {"notes": ["In 10²¹ V/m², Vzz comes out as −0.08 (asymmetry 0.00) at Sc1. That isn't given as a value, since it changes much with the k-points.", "By Löwdin's projections, Ga's p orbital along the axis of Vzz holds 0.82 electrons, and the two across it 0.73 each on average. These counts move charge from anions to cations, so they compare only between sites with like neighbours, and to about 0.03 electron. In our tests an imbalance of under 0.2 electron followed the gradient poorly.", "At Sc2, Ru1, Ru2 and Ru3, a coarser mesh of k-points may change the gradient by up to a quarter, or by 0.04 × 10²¹ V/m² where it is small."]}, "run_times": {"this_property": ["r²SCAN single point with electric field gradients (10 atoms, 2,592 k-points): 16 s on 16 vCPUs (AMD EPYC).", "r²SCAN single point with electric field gradients (10 atoms, 1,176 k-points): 32 s on 4 vCPUs (AMD EPYC).", "r²SCAN single point (10 atoms, 576 k-points): 33 s on 4 vCPUs (AMD EPYC).", "Together these used 8.6 vCPU-minutes."]}}